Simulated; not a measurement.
{"formula": "La3Ag8Al3", "space_group": "C2/m", "property": "plasma frequency and Fermi velocity", "method": {"name": "r²SCAN", "program": "The DFT code and BoltzTraP2 26.3.1", "known_error": "In our tests on 28 metals, its plasma frequencies missed the measured ones by 13% in the median and were mostly too high, most of all in the magnets Fe and FeSn, at 1.7 and 2.6 times the measured."}, "notes": ["BoltzTraP2 interpolated the bands from 3958 irreducible k-points. The sums over the Fermi surface are at 300 K, without spin–orbit coupling. The plasma frequency is Drude's, unscreened. All electrons are taken to have one mean free path λ, which isn't calculated. Correlations that make electrons heavier are left out."], "values": {"plasma_frequency_eV": 3.28, "rms_fermi_velocity_1e5_m_per_s": 3.92, "resistivity_times_mean_free_path_1e-16_ohm_m2": 19.4, "lowest_plasma_frequency_eV": 2.59, "highest_plasma_frequency_eV": 3.79, "resistivity_times_mean_free_path_along_best_axis_1e-16_ohm_m2": 15.0, "resistivity_times_mean_free_path_along_worst_axis_1e-16_ohm_m2": 31.3}, "structure": {"cell": {"a": 16.558, "b": 4.672, "c": 9.343, "beta": 123.47}, "sites": [["La", "2a", 0, 0, 0], ["La", "4i", 0.2977, 0, 0.2896], ["Ag", "4i", 0.1253, 0, 0.8376], ["Ag", "4i", 0.1375, 0, 0.4226], ["Ag", "4i", 0.3436, 0, 0.9725], ["Ag", "4i", 0.4944, 0, 0.6732], ["Al", "2c", 0, 0, 0.5], ["Al", "4i", 0.3351, 0, 0.6825]], "relaxed_in": "r²SCAN", "starting_structure": "a calculated one from the Alexandria database"}, "ground_state": {"method": "r²SCAN", "program": "dft", "energy_above_hull_meV_per_atom": 30, "magnetic_order": "none"}, "notes_on_the_results": {"notes": ["The plasma frequency is 3.79 eV along b, 3.33 at 21° from [101] and 2.59 at 15° from [10−1], with a root mean square of 3.28. On their own k-mesh, these sums have 0.58 states per eV and atom at the Fermi level.", "The resistivity times λ is 15.0 × 10⁻¹⁶ Ω m² along b, 17.8 at 19° from [101] and 31.3 at 17° from [10−1], with a harmonic mean of 19.4."]}, "run_times": {"this_property": ["r²SCAN single point with band energies, 14 runs (14 atoms, 144 k-points): from 13 s (bands at 72 k-points) to 58 s (bands at 792 k-points) on 16 vCPUs (AMD EPYC), summing to 9.0 min.", "BoltzTraP2, band interpolation and Boltzmann transport, 4 runs (14 atoms, 7 bands): from 4 s (72 irreducible k-points) to 13 s (1,412 irreducible k-points) on 4 vCPUs (AMD EPYC), summing to 26 s.", "BoltzTraP2, band interpolation and Boltzmann transport (14 atoms, 7 bands, 3,958 irreducible k-points): 34 s on 32 vCPUs (Intel Xeon).", "Together these used 2.7 vCPU-hours."]}}